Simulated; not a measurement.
{"formula": "PSI", "space_group": "P2_12_12_1", "property": "spin–orbit splittings at the band edges", "method": {"name": "r²SCAN with spin–orbit coupling", "program": "dft", "known_error": "In our tests on 11 semiconductors with no atom heavier than tellurium, r²SCAN's split-off energies were typically 5% under the measured ones (in Carrier and Wei, arXiv:cond-mat/0403409), while its gaps are usually too narrow, and its spin splittings have had only one test against measurement (Sakano et al., arXiv:1205.3005)."}, "notes": ["The bands, and so the gap, were made self-consistent with spin–orbit coupling, with no atom moved.", "Coordinates of k are in the reciprocal axes of the conventional cell.", "The remaining notes are on the crystal's structure and ground state.", "The gap in r²SCAN+rVV10 is typically 20 to 30% too narrow, by our tests.", "With spin–orbit coupling a gap in r²SCAN+rVV10 is usually too narrow, so it needn't be nearer the real one than the gap without."], "structure": {"cell": {"a": 4.501, "b": 9.148, "c": 8.469}, "sites": [["P", "4a", 0.0645, 0.1466, 0.0983], ["S", "4a", 0.2268, 0.1946, 0.8664], ["I", "4a", 0.2017, 0.4179, 0.4839]], "relaxed_in": "r²SCAN+rVV10", "starting_structure": "a calculated one from the Alexandria database"}, "values": {"r²SCAN_gap_without_the_coupling_eV": 2.29, "r²SCAN_gap_with_the_coupling_eV": 2.15, "valence_top_at": "zone-boundary point k = (0, 0, 0.5)", "conduction_bottom_at": "near k = (0, 0, 0.42)", "valence_spin_splitting_meV": 0, "valence_spin_splitting_coefficient_α_eV_Å": 0.1, "conduction_spin_splitting_meV": 67, "conduction_spin_splitting_coefficient_α_eV_Å": 0.55}, "ground_state": {"method": "r²SCAN+rVV10", "program": "dft", "energy_above_hull_meV_per_atom": 6, "magnetic_order": "none"}, "notes_on_the_results": {"notes": ["Without the coupling, neither edge is a threefold level that lies clear of the other bands, so no split-off energy is given.", "Spins at the valence edge: the band's two branches lie within 1 meV of each other. Near the zone-boundary point k = (0, 0, 0.5) they part by 2αk, with a linear coefficient α of 0.10 eV Å along [0 0 1] and next to nothing across it. The spins keep mostly to one axis, along [0 0 1]. Their component along it makes up 100% of their squared length, with each direction of k weighted by its splitting squared. Rashba's pattern makes up 0% of the spins' squared length, with the same weights.", "Spins at the conduction edge: the band's two branches lie 67 meV apart. The edge lies 0.062 Å⁻¹ from the zone-boundary point k = (0, 0, 0.5), where time reversal makes them meet, and 19 meV lower than the band there. Near that point they part by 2αk, with a linear coefficient α of 0.55 eV Å along [0 0 1] and next to nothing across it. The spins keep mostly to one axis, along [0 0 1]. Their component along it makes up 100% of their squared length, with each direction of k weighted by its splitting squared. Rashba's pattern makes up 0% of the spins' squared length, with the same weights."]}, "run_times": {"this_property": ["r²SCAN single point, 2 runs (12 atoms): 14 s (45 k-points) and 29 s (108 k-points) on 4 vCPUs (Intel Xeon).", "r²SCAN single point with band energies (12 atoms, 45 k-points, bands at 54 k-points): 11 s on 16 vCPUs (Intel Xeon).", "r²SCAN single point with band energies, 2 runs (12 atoms, 45 k-points): 29 s (bands at 23 k-points) and 36 s (bands at 29 k-points) on 4 vCPUs (Intel Xeon).", "r²SCAN+SOC single point with band energies (12 atoms, 45 k-points, with a search for the band edges over many further k-points): 68 s on 16 vCPUs (Intel Xeon).", "Together these used 28 vCPU-minutes."]}}